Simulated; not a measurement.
{"formula": "Ag3PbCl8", "space_group": "Cm", "property": "electric field gradients and quadrupole couplings", "method": {"name": "r²SCAN+rVV10", "program": "dft", "known_error": "In our tests on 74 crystals, none a known magnet or with a U, 83 quadrupole couplings lay typically 10% from the measured ones, but small ones can be far off, and in four salts with nearly degenerate d orbitals Fe's Mössbauer splittings were mostly 1.6 to 3 times too large."}, "notes": ["The gradients are for atoms at rest. Vzz is the tensor's principal value of largest size. A coupling is the size of eQVzz/h, for the isotope's tabulated quadrupole moment Q (Stone, IAEA, INDC(NDS)-0833, 2021). A site's number counts its element's sites in the structure's order.", "Spin–orbit coupling is left out, which can move the gradients at and beside Pb. In our tests it moved some heavy elements' by next to nothing, and Bi's in Bi₂Se₃ by over half.", "We haven't compared a gradient at Pb with measurement, so the known error doesn't cover it.", "The gradients are those of the magnetic state, whose order, uneven filling of the orbitals or slight distortion can give a site a gradient or an asymmetry that the structure's symmetry forbids. Where it makes a site's atoms differ, the largest is given. An NQR line leaves out the hyperfine field of that order, which would split it.", "The remaining notes are on the crystal's structure and ground state.", "Without a U, r²SCAN+rVV10 can turn an insulating oxide or halide with moments into a metal.", "r²SCAN+rVV10 can give a metal moments that are too large, or that the real one lacks, and can choose the wrong order."], "caution": "Some of these results are doubtful; see the notes after them.", "structure": {"cell": {"a": 12.316, "b": 7.65, "c": 6.797, "beta": 109.3}, "sites": [["Ag", "2a", 0, 0, 0], ["Ag", "4b", 0.2468, 0.2441, 0.5627], ["Pb", "2a", 0.5366, 0, 0.0058], ["Cl", "2a", 0.2708, 0, 0.3352], ["Cl", "2a", 0.2732, 0, 0.8262], ["Cl", "2a", 0.7308, 0, 0.7918], ["Cl", "2a", 0.7577, 0, 0.3304], ["Cl", "4b", 0.4956, 0.281, 0.2507], ["Cl", "4b", 0.4988, 0.2933, 0.7343]], "relaxed_in": "r²SCAN+rVV10", "starting_structure": "a calculated one from the Alexandria database"}, "values": {"sites": {"Ag1": {"Vzz_1e21_V_per_m2": -4.66, "asymmetry": 0.46}, "Ag2": {"Vzz_1e21_V_per_m2": -4.36, "asymmetry": 0.95}, "Pb": {"Vzz_1e21_V_per_m2": 13.6, "asymmetry": 0.65}, "Cl1": {"Vzz_1e21_V_per_m2": -13.8, "asymmetry": 0.26, "Vzz_axis": "at 90° to its shortest bond (to Ag)", "isotope": "35Cl", "quadrupole_coupling_size_MHz": 27.3, "highest_NQR_line_MHz": 13.8}, "Cl2": {"Vzz_1e21_V_per_m2": -9.42, "asymmetry": 0.18, "Vzz_axis": "along a", "isotope": "35Cl", "quadrupole_coupling_size_MHz": 18.6, "highest_NQR_line_MHz": 9.36}, "Cl3": {"Vzz_1e21_V_per_m2": -10.2, "asymmetry": 0.65, "Vzz_axis": "at 85° to its shortest bond (to Ag)", "isotope": "35Cl", "quadrupole_coupling_size_MHz": 20.2, "highest_NQR_line_MHz": 10.8}, "Cl4": {"Vzz_1e21_V_per_m2": -8.76, "asymmetry": 0.87, "Vzz_axis": "at 81° to its shortest bond (to Ag)", "isotope": "35Cl", "quadrupole_coupling_size_MHz": 17.3, "highest_NQR_line_MHz": 9.68}, "Cl5": {"Vzz_1e21_V_per_m2": 17.2, "asymmetry": 0.3, "Vzz_axis": "towards a neighbouring Ag", "isotope": "35Cl", "quadrupole_coupling_size_MHz": 33.9, "highest_NQR_line_MHz": 17.2}, "Cl6": {"Vzz_1e21_V_per_m2": 17.3, "asymmetry": 0.16, "Vzz_axis": "towards a neighbouring Ag", "isotope": "35Cl", "quadrupole_coupling_size_MHz": 34.1, "highest_NQR_line_MHz": 17.1}}}, "ground_state": {"method": "r²SCAN+rVV10", "program": "dft", "energy_above_hull_meV_per_atom": 60, "magnetic_order": "ferromagnetic", "kind_of_order_is_decided_in_this_method": false}, "notes_on_the_results": {"notes": ["By Löwdin's projections, Cl1's p orbital along the axis of Vzz holds 1.97 electrons, and the two across it 1.74 each on average; Cl5's p orbital along the axis of Vzz holds 1.65 electrons, and the two across it 1.89 each on average; Cl6's p orbital along the axis of Vzz holds 1.65 electrons, and the two across it 1.89 each on average. These counts move charge from anions to cations, so they compare only between sites with like neighbours, and to about 0.03 electron. In our tests such counts followed large changes of a gradient, but not always those of about 10%.", "At Ag1, Ag2 and Pb, a coarser mesh of k-points may change the gradient by up to a quarter, or by 0.04 × 10²¹ V/m² where it is small.", "Where the asymmetry is near 1, Vzz's sign and axis say little.", "The remaining notes are on the crystal's structure and ground state.", "The crystal's relaxation began in space group C2/m with 12 atoms in the primitive cell, and didn't keep that symmetry.", "The magnetic order is undecided, since the lowest states are too close to rank with confidence."]}, "run_times": {"this_property": ["r²SCAN+rVV10 single point with electric field gradients, 2 runs (24 atoms, spin-polarised): 4.2 min (168 k-points) and 10 min (336 k-points) on 16 vCPUs (Intel Xeon).", "r²SCAN+rVV10 single point (24 atoms, 168 k-points, spin-polarised): 3.1 min on 16 vCPUs (AMD EPYC).", "Together these used 4.7 vCPU-hours."]}}